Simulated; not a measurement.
{"formula": "AuIrS2", "space_group": "R-3m", "property": "phonon spectrum", "method": {"name": "harmonic phonons by finite displacements in r²SCAN", "program": "The DFT code for the forces and phonopy 4.13 for the interpolation, with our own scripts for the force constants and sums", "known_error": "In our tests of r²SCAN on insulators without moments, the highest optical frequency at Γ, without any longitudinal shift, was typically 1.3% from the measured one (91 crystals) and the entropy at 298 K 1.2% (62), with nine in ten within about 6 and 4%, but one soft polar mode was 30% too low."}, "notes": ["The force constants are from frozen waves at 8 distinct wavevectors, on a superlattice that is at least 14 Å across.", "The LO–TO splitting is from Born charges and ε∞ found by perturbation theory with r²SCAN.", "The sums over the modes are given whether or not the crystal survives to each temperature, and leave out anharmonicity and thermal expansion.", "An instability between the calculated wavevectors could be missed, as could a weak one to a uniform strain.", "The Debye temperature is that of a Debye spectrum with the same mean frequency, and can lie far from the usual one, which rests on the sound waves.", "The dispersion's lines are in the reciprocal axes of the conventional cell, and run from Γ up to the wave that doubles the primitive cell. A point with * is interpolated, which is least sure for the lowest branches, and can make a real mode imaginary. At ζ = 0 the longitudinal modes have their shift for that direction.", "Wavevectors q are in the reciprocal axes of the conventional cell.", "The values leave out spin–orbit coupling.", "The remaining notes are on the crystal's structure and ground state.", "The gap in r²SCAN is typically 20 to 30% too narrow, by our tests."], "values": {"has_imaginary_modes": false, "highest_frequency_cm-1": 459, "optical_frequencies_at_gamma_cm-1": [80, 80, 153, 327, 327, 378, 378, 409, 458], "frequencies_at_zone_boundary_cm-1": {"q = (0, 1/2, 1)": [26, 54, 108, 144, 163, 203, 312, 356, 363, 374, 420, 426], "q = (0, 0, 3/2)": [28, 28, 64, 64, 118, 122, 341, 341, 360, 360, 409, 449], "q = (1/2, 0, 1/2)": [46, 58, 109, 142, 149, 205, 328, 334, 353, 374, 419, 423]}, "dispersion_cm-1": {"(ζ, 0, 0)": {"ζ = 0": [0, 0, 0, 80, 81, 153, 327, 327, 378, 378, 409, 458], "ζ = 3/8*": [46, 54, 89, 132, 154, 191, 327, 329, 358, 372, 411, 442], "ζ = 3/4": [45, 60, 93, 100, 134, 153, 330, 339, 350, 361, 417, 451], "ζ = 9/8*": [39, 51, 74, 76, 96, 142, 331, 339, 362, 362, 414, 452], "ζ = 3/2": [26, 54, 108, 144, 163, 203, 312, 356, 363, 374, 420, 426]}, "(ζ, ζ, 0)": {"ζ = 0": [0, 0, 0, 80, 81, 153, 327, 327, 378, 378, 409, 458], "ζ = 1/6*": [46, 52, 67, 116, 153, 161, 316, 343, 353, 369, 413, 453], "ζ = 1/4": [46, 49, 98, 152, 158, 191, 309, 350, 351, 381, 406, 433], "ζ = 1/3*": [38, 50, 110, 157, 182, 184, 305, 352, 356, 398, 408, 410], "ζ = 1/2": [26, 54, 108, 144, 163, 203, 312, 356, 363, 374, 420, 426]}, "(0, 0, ζ)": {"ζ = 0": [0, 0, 0, 80, 80, 155, 327, 327, 378, 378, 410, 458], "ζ = 3/8*": [9, 9, 35, 78, 78, 153, 328, 328, 376, 376, 410, 457], "ζ = 3/4*": [18, 18, 68, 73, 73, 148, 332, 332, 371, 371, 410, 454], "ζ = 9/8*": [25, 25, 67, 67, 97, 137, 337, 337, 364, 364, 409, 450], "ζ = 3/2": [28, 28, 64, 64, 118, 122, 341, 341, 360, 360, 409, 449]}}, "density_of_states": {"bin_width_cm-1": 25, "percent_of_modes": [0, 10, 9, 4, 7, 6, 9, 4, 1, 0, 0, 0, 7, 9, 15, 2, 10, 5, 2]}, "mean_frequency_cm-1": 240, "mean_frequency_by_element_cm-1": {"Au": 78, "Ir": 164, "S": 359}, "debye_temperature_of_the_mean_frequency_K": 460, "widest_gap_cm-1": 99, "branch_groups": [{"branches": 6, "range_cm-1": [0, 205], "kinetic_energy_percent": {"Au": 49, "Ir": 45}}, {"branches": 4, "range_cm-1": [304, 398], "kinetic_energy_percent": {"S": 93}}, {"branches": 2, "range_cm-1": [405, 459], "kinetic_energy_percent": {"S": 96}}], "zero_point_energy_meV_per_atom": 44.6, "vibrational_free_energy_meV_per_atom": {"50 K": 44, "100 K": 40, "200 K": 23, "298 K": -3, "600 K": -124, "1000 K": -342}, "vibrational_entropy_J_per_K_mol_atoms": {"50 K": 4.6, "100 K": 10.9, "200 K": 21.5, "298 K": 29.7, "600 K": 45.8, "1000 K": 58.3}, "isochoric_heat_capacity_J_per_K_mol_atoms": {"50 K": 6.6, "100 K": 11.9, "200 K": 18.8, "298 K": 21.7, "600 K": 24.0, "1000 K": 24.6}, "isochoric_specific_heat_at_298_K_J_per_g_K": 0.192, "mean_on_site_force_constant_N_per_m": {"Au": 117, "Ir": 361, "S": 254}, "rms_displacement_along_one_axis_at_298_K_Å": {"Au": 0.115, "Ir": 0.06, "S": 0.07}, "rms_displacement_along_one_axis_at_0_K_Å": {"Au": 0.039, "Ir": 0.026, "S": 0.041}, "rms_displacement_by_axis_at_298_K_Å": {"Au": {"c": 0.068, "perpendicular to c": 0.132}, "Ir": {"c": 0.063, "perpendicular to c": 0.059}, "S": {"c": 0.066, "perpendicular to c": 0.072}}}, "structure": {"cell": {"a": 3.582, "c": 20.759}, "sites": [["Au", "3a", 0, 0, 0], ["Ir", "3b", 0, 0, 0.5], ["S", "6c", 0, 0, 0.1109]], "relaxed_in": "r²SCAN", "starting_structure": "a calculated one from the Open Quantum Materials Database"}, "ground_state": {"method": "r²SCAN", "program": "dft", "energy_above_hull_meV_per_atom": 0, "magnetic_order": "none"}, "notes_on_the_results": {"notes": ["The optical frequencies at Γ are without the shift of the longitudinal modes, which takes none above the highest.", "The zone's boundary is listed only where a wave doubles the cell. The softest mode there has 95% of its kinetic energy on Au, and moves the atoms mostly perpendicular to c. Au moves furthest."]}, "run_times": {"this_property": ["r²SCAN single point, 19 runs: from 8 s (4 atoms, 512 k-points) to 30 s (8 atoms, 256 k-points) on 4 vCPUs (AMD EPYC), summing to 7.3 min.", "r²SCAN single point, 15 runs (16 atoms, 128 k-points): 12 to 23 s each on 16 vCPUs (AMD EPYC), summing to 4.6 min.", "r²SCAN DFPT permittivity and Born charges with their ground state (4 atoms, 242 k-points, further k-points of its own for the field's response): 21 s on 4 vCPUs (AMD EPYC).", "phonopy, phonon spectrum and thermal properties from given force constants (4 atoms): 2 s on 4 vCPUs (Intel Xeon).", "phonopy, phonon density of states from given force constants (4 atoms): 2 s on 4 vCPUs (Intel Xeon).", "phonopy, phonon dispersion from given force constants (4 atoms): 1 s on 4 vCPUs (Intel Xeon).", "Together these used 1.7 vCPU-hours."]}}